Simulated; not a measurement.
{"formula": "Y2Sc2CSb2", "space_group": "I4/mmm", "property": "orbital make-up of the electronic states", "method": {"name": "r²SCAN, with Löwdin's projections of the states", "program": "our DFT code", "known_error": "In our tests on 61 crystals, our DFT code and VASP agreed within 0.05 eV on a centre and 1 point on a share nine times in ten, but another choice of orbitals often changes a share by 10 to 60% of itself, and typically moves a centre by 0.1 eV, or by 0.3 for an early metal's d and 0.7 for a metal's p."}, "notes": ["Our DFT code projects the states on free atoms' orbitals, made orthogonal by Löwdin's method, and our own script averages over energy, so counts and shares are approximate.", "A shell's centre is the mean energy of the middle 80% of its filled states, over all its element's atoms, and its marks are the means around their 10% and 90% points. Its count includes its share of the bonds, so a formally empty shell has one too.", "Energies are from the Fermi level, and states are counted down to −17 eV. A shell may have gaps between its marks, so its centre is a mean and needn't be a level. Weight in a distant band can pull a mark far out, and the centre too.", "Densities of states are of both spins, and are converged to about 5%, except beside narrow peaks and in dips. Those at the Fermi level are averaged over about 0.1 eV, so beside a steep edge they take in its tail.", "The rest of the states lies in shells that aren't named, such as most elements' outer s, or in no orbital, as between the atoms. Most metals' empty p shells aren't projected on, so their neighbours' counts and shares take in part of that weight.", "The d shells of Y and Sc are wide enough to take in part of the neighbours' states, so their weight in the filled states and at the Fermi level can be too high.", "These states are calculated without spin–orbit coupling, which would split Sb 5p."], "caution": "The crystal's structure or ground state is in some doubt; see the notes after the results.", "values": {"filled_shells": {"Y 4d": {"electrons_per_atom": 2.1, "centre_eV": null, "lower_mark_eV": null, "upper_mark_eV": -0.2}, "Sc 3d": {"electrons_per_atom": 1.8, "centre_eV": -2.66, "lower_mark_eV": null, "upper_mark_eV": -0.3}, "C 2p": {"electrons_per_atom": 3.5, "centre_eV": -2.82, "lower_mark_eV": -4.5, "upper_mark_eV": -1.8}, "Sb 5s": {"electrons_per_atom": 1.5, "centre_eV": -10.16, "lower_mark_eV": -10.6, "upper_mark_eV": -9.4}, "Sb 5p": {"electrons_per_atom": 3.9, "centre_eV": -3.41, "lower_mark_eV": -4.7, "upper_mark_eV": -2.4}}, "states_at_the_fermi_level_per_eV_per_atom": 0.56, "mean_states_per_eV_per_atom_in_ranges_from_the_fermi_level": {"−1.5 to 0 eV": 0.23, "−0.3 to 0 eV": 0.55, "0 to 0.3 eV": 0.64, "0 to 1.5 eV": 0.73}, "shares_at_the_fermi_level_percent": {"Y 4d": 54, "Sc 3d": 34, "Sb 5p": 4, "C 2p": 2, "the rest": 6}, "states_at_the_fermi_level_per_eV_per_atom_of_its_element": {"Y 4d": 1.06, "Sc 3d": 0.67, "C 2p": 0.082, "Sb 5s": 0.005, "Sb 5p": 0.076}}, "structure": {"cell": {"a": 4.486, "c": 15.729}, "sites": [["Y", "4e", 0, 0, 0.161], ["Sc", "4c", 0, 0.5, 0], ["C", "2a", 0, 0, 0], ["Sb", "4e", 0, 0, 0.3622]], "relaxed_in": "r²SCAN", "starting_structure": "a calculated one from the Alexandria database"}, "ground_state": {"method": "r²SCAN", "program": "our DFT code", "energy_above_hull_meV_per_atom": 0, "magnetic_order": "ferromagnetic"}, "notes_on_the_results": {"notes": ["Part of Y 4d lies far down, among the s bands, which pull its lower mark down to −8.0 eV, and can pull its centre too, which comes out at −2.77 eV, so neither is given as a value.", "Part of Sc 3d lies far down, among the s bands, which pull its lower mark down to −7.4 eV, so that isn't given as a value.", "Within 1.5 eV of the Fermi level the density of states, per eV and atom and averaged over about 0.1 eV, is highest (1.02) at +1.10 eV. Within 1.5 eV of the Fermi level it is lowest (0.042) at −0.85 eV.", "The remaining notes are on the crystal's structure and ground state.", "DFT often gives a metal weak moments that the real one lacks, so this one's may not be real."]}, "run_times": {"this_property": ["Our DFT code, r²SCAN single point with density of states (7 atoms, 8×8×8 k-mesh, 15×15×15 k-mesh for the density of states, spin-polarised): 33 s on 16 vCPUs (AMD EPYC)."]}}